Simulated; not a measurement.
{"material": "amorphous Zr₆₉Nb₁₉La₁₂ oxide", "family": "amorphous high-κ oxides", "design": {"base": "Zr", "second": "La", "second_percent": 12, "third": "Nb", "third_percent": 19, "fourth": null, "fourth_percent": 0, "nitrogen": 0}, "nominal_atomic_percent": {"La": 3.95, "Nb": 6.26, "O": 67.05, "Zr": 22.73}, "method": "One cell of this glass, which learned potentials quenched from the melt and DFT then relaxed. One cell's values scatter about the glass's. Springs kept the hot anions from pairing. So fast a quench leaves more disorder than a real glass has, and the composition may really crystallise or unmix. VASP then calculated the cells in r²SCAN+rVV10 at one k-point, without spin. A cell counts as relaxed if no force is over 0.15 eV/Å. A learned potential proposes how the ions follow a strain or a field, and directions in which it slides are pinned. That can leave one cell's modulus a fifth too high. The moduli are Voigt's averages, an upper bound. Neighbours are counted within 1.32 times the cation's usual distance to its three nearest anions, and their means are over the cations. The mean bond length averages each kind of bond's median. The formation energy is from the elements' crystals and molecules, whose runs had their own cutoff and k-meshes, with no correction. The electrons' responses are plain r²SCAN's. The spectrum is of independent electrons on a finer mesh, with the empty bands raised by HSE06's shift. Tauc's line is fitted where α is 30,000 to 200,000 per cm, and no gap is given where it ends well below the cells' lowest transitions. The index is at 633 nm, from ε∞ in a finite field, with that spectrum's dispersion.", "check_against_measurements": {"summary": "Against measurements on dense films and bulk glasses of oxides and oxynitrides, this method's mean error, and its root-mean-square error in a change, were: density 1% low and 5% (45 cases); Young's modulus 18% low and 21% (29 cases); index 1% high and 3% (34 cases); dielectric constant κ 3% low and 37% (76 cases); Tauc gap 13% low and 23% (31 cases, and 1 with no value). Over amorphous materials of all sorts, they were 1% high and 2% for 50 bond lengths, and 1% high and 13% for 53 coordination numbers. No formation energy or thermal conductivity was compared.", "properties": {"density": {"bar": "met", "least_change_taken_as_resolved": "12%"}, "Young's modulus": {"bar": "missed, with an error in a change of 21% (23% among films), against a bar of 11% and 64% for predicting no change", "least_change_taken_as_resolved": "26%"}, "refractive index": {"bar": "missed, with an error in a change of 4.1% among films, against a bar of 3.5% and 19% for predicting no change", "least_change_taken_as_resolved": "7%"}, "dielectric constant κ": {"bar": "missed, with an error in a change of 37% (45% among films), against a bar of 15% and 90% for predicting no change", "least_change_taken_as_resolved": "57%"}, "Tauc gap": {"bar": "missed, with an error in a change of 23%, against a bar of 9% and 39% for predicting no change", "least_change_taken_as_resolved": "26%"}, "mean bond length": {"bar": "missed, with an error in a change of 2.7% among films, against a bar of 2% and 22% for predicting no change", "least_change_taken_as_resolved": "4%"}, "mean coordination number": {"bar": "missed, with an error in a change of 13% (15% among films), against a bar of 10% and 69% for predicting no change", "least_change_taken_as_resolved": "17%"}}}, "known_limit": "In the comparison with measurements, five of nine films with much La or Zr had a calculated κ of 1.6 to 1.8 times the measured one, though two of LaLuO₃ had a third too little. So a rise in κ that comes from adding either may not be real.", "atoms_in_the_cell": {"La": 4, "Nb": 6, "O": 67, "Zr": 23}, "density_g_per_cm3": 5.454, "youngs_modulus_gpa": 106.637, "mean_coordination": 6.515, "mean_bond_length_angstrom": 2.165, "formation_energy_ev_per_atom": -3.524, "static_dielectric_constant": 24.08, "refractive_index": 2.174, "tauc_gap_ev": 4.742, "bulk_modulus_gpa": 93.856, "shear_modulus_gpa": 40.681, "electronic_dielectric_constant": 4.551, "hse06_gap_between_levels_at_gamma_ev": 4.515, "failures": [], "structure_from_the_learned_potential": {"cubic_cell_side_angstrom": 10.925, "positions_angstrom": {"La": [[3.774, 0.996, 1.044], [5.719, 3.293, 9.836], [10.904, 4.996, 5.839], [3.877, 7.344, 3.154]], "Nb": [[5.761, 1.954, 6.602], [7.392, 1.927, 1.973], [0.693, 7.151, 8.401], [2.309, 3.459, 3.817], [8.978, 8.878, 6.921], [9.055, 6.492, 2.454]], "O": [[7.59, 6.684, 9.015], [8.077, 7.41, 0.963], [9.346, 1.063, 9.067], [1.648, 1.229, 2.281], [4.964, 3.548, 5.796], [2.304, 7.902, 9.429], [1.825, 2.007, 4.979], [7.514, 7.872, 6.378], [2.34, 10.256, 8.048], [1.645, 1.695, 9.092], [4.349, 1.683, 7.749], [10.836, 9.754, 0.0], [7.356, 3.208, 6.55], [10.021, 8.874, 5.373], [8.934, 2.932, 1.541], [5.274, 5.245, 0.611], [10.834, 1.334, 0.078], [4.094, 4.883, 8.86], [5.876, 8.569, 2.533], [5.747, 2.667, 1.142], [8.119, 9.782, 0.051], [3.854, 10.514, 2.962], [0.185, 0.884, 7.161], [3.118, 10.891, 5.7], [4.803, 9.363, 7.548], [1.317, 7.896, 6.822], [6.198, 5.547, 6.987], [2.985, 4.898, 2.373], [9.866, 6.594, 7.584], [1.37, 5.48, 8.09], [1.06, 7.011, 1.991], [2.446, 4.847, 5.114], [9.257, 1.843, 5.106], [9.896, 3.69, 7.523], [9.855, 5.333, 1.319], [3.982, 6.959, 6.892], [6.978, 1.393, 8.06], [6.393, 0.259, 2.172], [3.512, 2.922, 10.605], [5.927, 0.771, 5.247], [1.312, 9.499, 2.164], [5.065, 7.828, 9.551], [2.494, 10.265, 10.766], [0.677, 3.88, 3.055], [0.125, 10.599, 3.88], [8.603, 5.219, 5.71], [6.743, 3.14, 3.401], [10.195, 9.063, 8.469], [3.447, 7.78, 0.904], [5.253, 10.881, 10.121], [2.154, 8.727, 4.471], [2.446, 3.396, 7.33], [7.581, 9.801, 4.073], [10.372, 6.469, 3.958], [8.044, 3.912, 9.43], [7.693, 5.677, 3.275], [5.213, 5.461, 3.914], [3.858, 2.603, 3.081], [9.501, 8.56, 2.613], [4.683, 8.612, 4.986], [0.316, 3.865, 10.554], [7.576, 1.589, 10.886], [8.573, 10.679, 6.578], [8.942, 0.423, 2.41], [2.227, 5.463, 10.727], [7.575, 9.166, 8.583], [10.761, 7.235, 10.261]], "Zr": [[4.985, 4.182, 2.349], [0.318, 0.16, 9.258], [9.094, 1.887, 7.122], [2.099, 3.708, 9.404], [3.102, 8.895, 6.391], [3.825, 9.571, 9.386], [0.319, 8.314, 3.689], [4.014, 6.382, 10.498], [9.201, 10.894, 4.561], [8.228, 5.149, 7.776], [5.971, 7.602, 7.687], [3.836, 4.953, 6.818], [7.203, 0.033, 9.569], [0.966, 5.049, 1.327], [6.849, 4.632, 4.96], [7.629, 9.353, 1.994], [10.912, 0.144, 1.646], [9.444, 2.808, 10.533], [8.784, 8.03, 10.044], [1.435, 8.378, 0.421], [2.16, 0.032, 3.906], [2.208, 1.341, 7.058], [5.548, 10.088, 4.03]]}}, "structure_relaxed_by_dft": {"cubic_cell_side_angstrom": 10.925, "positions_angstrom": {"La": [[3.802, 0.977, 1.044], [5.721, 3.287, 9.847], [10.893, 4.99, 5.835], [3.898, 7.366, 3.135]], "Nb": [[5.761, 1.951, 6.6], [7.402, 1.927, 1.982], [0.707, 7.155, 8.401], [2.302, 3.459, 3.813], [8.996, 8.856, 6.93], [9.049, 6.485, 2.463]], "O": [[7.601, 6.696, 9.024], [8.081, 7.421, 0.975], [9.339, 1.053, 9.07], [1.655, 1.235, 2.28], [4.961, 3.543, 5.799], [2.299, 7.907, 9.417], [1.827, 2.016, 4.984], [7.519, 7.871, 6.374], [2.337, 10.254, 8.04], [1.641, 1.705, 9.086], [4.355, 1.682, 7.759], [10.822, 9.745, 0.01], [7.354, 3.201, 6.544], [10.022, 8.875, 5.367], [8.953, 2.91, 1.553], [5.262, 5.258, 0.613], [10.827, 1.321, 0.069], [4.09, 4.878, 8.862], [5.87, 8.569, 2.53], [5.751, 2.672, 1.155], [8.116, 9.794, 0.061], [3.847, 10.482, 2.956], [0.187, 0.877, 7.164], [3.132, 10.896, 5.691], [4.804, 9.376, 7.543], [1.306, 7.902, 6.813], [6.2, 5.55, 6.996], [2.973, 4.877, 2.359], [9.86, 6.629, 7.571], [1.365, 5.475, 8.073], [1.049, 7.012, 1.993], [2.439, 4.848, 5.115], [9.277, 1.835, 5.117], [9.893, 3.694, 7.528], [9.848, 5.328, 1.321], [3.969, 6.967, 6.894], [6.977, 1.397, 8.058], [6.391, 0.262, 2.181], [3.504, 2.921, 10.633], [5.974, 0.772, 5.24], [1.31, 9.506, 2.165], [5.067, 7.839, 9.541], [2.47, 10.282, 10.745], [0.663, 3.881, 3.06], [0.13, 10.601, 3.883], [8.596, 5.226, 5.714], [6.757, 3.134, 3.407], [10.219, 9.07, 8.473], [3.443, 7.797, 0.878], [5.259, 10.891, 10.114], [2.162, 8.726, 4.469], [2.458, 3.396, 7.329], [7.572, 9.78, 4.08], [10.367, 6.469, 3.962], [8.044, 3.911, 9.428], [7.679, 5.67, 3.277], [5.191, 5.452, 3.924], [3.861, 2.595, 3.093], [9.498, 8.564, 2.623], [4.707, 8.609, 4.998], [0.327, 3.849, 10.57], [7.567, 1.604, 10.89], [8.583, 10.666, 6.582], [8.936, 0.417, 2.422], [2.217, 5.48, 10.719], [7.597, 9.172, 8.584], [10.762, 7.227, 10.253]], "Zr": [[4.969, 4.179, 2.343], [0.338, 0.145, 9.258], [9.085, 1.885, 7.122], [2.108, 3.711, 9.406], [3.095, 8.897, 6.385], [3.824, 9.582, 9.382], [0.32, 8.318, 3.687], [4.017, 6.383, 10.478], [9.196, 10.88, 4.571], [8.22, 5.162, 7.775], [5.961, 7.619, 7.668], [3.83, 4.955, 6.805], [7.22, 0.039, 9.566], [0.958, 5.04, 1.323], [6.843, 4.629, 4.953], [7.625, 9.343, 2.001], [10.91, 0.149, 1.649], [9.445, 2.797, 10.529], [8.788, 8.039, 10.06], [1.427, 8.374, 0.422], [2.16, 0.036, 3.898], [2.203, 1.348, 7.055], [5.545, 10.104, 4.042]]}}, "run_times": ["melt and quench on the learned potential PET-MAD-S 1.6 (with VASP's single points, to correct its pressure), 6 runs (97 to 100 atoms): 6,602 to 10,193 s each on 4 vCPUs (AMD EPYC).", "r²SCAN+rVV10 relaxation in VASP, 6 runs (97 to 100 atoms): 520 to 1,625 s each on 16 vCPUs (AMD EPYC, Intel Xeon).", "r²SCAN response to a field in VASP, 4 runs (97 to 100 atoms): 2,770 to 4,589 s each on 16 vCPUs (AMD EPYC).", "r²SCAN+rVV10 force constants in VASP, 4 runs (97 to 100 atoms): 830 to 1,659 s each on 16 vCPUs (AMD EPYC).", "r²SCAN+rVV10 elastic constants in VASP, 5 runs (97 to 100 atoms): 894 to 1,546 s each on 16 vCPUs (AMD EPYC, Intel Xeon).", "HSE06 levels in VASP, 4 runs (97 to 100 atoms): 388 to 1,054 s each on 16 vCPUs (AMD EPYC).", "r²SCAN optical spectrum in VASP, 4 runs (97 to 100 atoms): 786 to 2,616 s each on 16 vCPUs (AMD EPYC).", "r²SCAN+rVV10 elastic constants in VASP, with no result: 1,371 s on 16 vCPUs (AMD EPYC)."]}